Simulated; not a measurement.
{"formula": "Rh3AuB", "space_group": "R-3m", "property": "Bader charges", "method": {"name": "r²SCAN, with Bader's analysis of the density", "program": "our DFT code", "known_error": "In our tests on over 100 crystals, our DFT code's and VASP's mean charges of an element differed by 0.01 e in the median, and by about 0.3 e at most, in perchlorates, where our DFT code's match a calculation with all the electrons."}, "notes": ["A Bader charge is not an oxidation state: in a salt it's usually smaller, and in an alloy it also counts how the atoms share the space.", "Our own script averages the atoms' charges, and gives any maximum of the density on a bond between two like atoms of a non-metal or metalloid to those atoms.", "Electrons between the atoms, as in an electride, count as an atom's unless the density has a maximum there.", "The values leave out spin–orbit coupling."], "structure": {"cell": {"a": 5.517, "c": 15.371}, "sites": [["Rh", "18h", 0.1656, 0.8344, 0.4237], ["Au", "6c", 0, 0, 0.0904], ["B", "6c", 0, 0, 0.3336]], "relaxed_in": "r²SCAN", "starting_structure": "a calculated one from the Alexandria database"}, "values": {"mean_charges_e": {"Rh": -0.02, "Au": -0.2, "B": 0.26}, "mean_basin_volumes_Å3": {"Rh": 14.4, "Au": 17.9, "B": 6.3}}, "ground_state": {"method": "r²SCAN", "program": "our DFT code", "energy_above_hull_meV_per_atom": 71, "magnetic_order": "none"}, "run_times": {"this_property": ["Our DFT code, r²SCAN single point with Bader charges (10 atoms, 9×9×9 k-mesh): 72 s on 4 vCPUs (Intel Xeon)."]}}